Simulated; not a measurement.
{"material": "amorphous C₅₃H₄₀Si₇ at 1.831 g/cm³", "family": "covalent amorphous films", "design": {"base": "C", "second": "H", "second_percent": 40, "third": "Si", "third_percent": 7, "fourth": null, "fourth_percent": 0, "packing": 76}, "nominal_atomic_percent": {"C": 53.0, "H": 40.0, "Si": 7.0}, "method": "Learned potentials (NEPs) cooled 6 melts of about 140 atoms (starting temperature 3800 to 4000 K) at 8.8 to 35 K/ps, at the design's density. Of several coolings of each, the amorphous one of lowest energy was annealed by the learned potential PET-MAD. The amorphous ones were 6 from NEP89. r²SCAN+rVV10 then relaxed each glass's atoms at 0 K. Springs hindered gas molecules from forming while it was hot, and where there is Si they also hinder any O from bonding to C or H. The density is an input. So fast a quench leaves far more dangling bonds than a real film has, and the composition may really crystallise or unmix. VASP then calculated the cells in r²SCAN+rVV10 at one k-point, without spin. A cell counts as relaxed if no force is over 0.15 eV/Å. A learned potential proposes how the ions follow a strain or a field, and directions in which it slides are pinned. That can leave one cell's modulus a fifth too high. The moduli are Voigt's averages, an upper bound. Neighbours are counted within 0.4 Å of the sum of their covalent radii but not across four-membered rings, and their means are over the atoms other than hydrogen. The mean bond length averages each kind of bond's median, and leaves out bonds to hydrogen. The formation energy is from the elements' crystals and molecules, whose runs had their own cutoff and k-meshes, with no correction. The electrons' responses are plain r²SCAN's. The spectrum is of independent electrons on a finer mesh, with the empty bands raised by HSE06's shift. The index is at 633 nm, from ε∞ in a finite field, with that spectrum's dispersion. A defect's absorption can pull a cell's index below √ε∞.", "check_against_measurements": {"summary": "Against measurements on deposited films, at their measured densities, this method's mean error, and its root-mean-square error in a change, were: Young's modulus 15% high and 31% (9 cases, and 4 with no value); index 31% high and 76% (10 cases, and 7 with no value); dielectric constant κ 4% low and 23% (13 cases, and 1 with no value). Over amorphous materials of all sorts, they were 1% high and 2% for 50 bond lengths, and 1% high and 13% for 53 coordination numbers. The index did no better than predicting no change. No formation energy or thermal conductivity was compared.", "properties": {"Young's modulus": {"bar": "missed, with an error in a change of 31%, against a bar of 22% and 143% for predicting no change", "least_change_taken_as_resolved": "37%"}, "dielectric constant κ": {"bar": "missed, with an error in a change of 23%, against a bar of 15% and 40% for predicting no change", "least_change_taken_as_resolved": "27%"}, "mean bond length": {"bar": "missed, with an error in a change of 2.7% among films, against a bar of 2% and 22% for predicting no change", "least_change_taken_as_resolved": "4%"}, "mean coordination number": {"bar": "missed, with an error in a change of 13% (15% among films), against a bar of 10% and 69% for predicting no change", "least_change_taken_as_resolved": "17%"}}, "failed": {"refractive index": "an error in a change of 76%, against a bar of 3.5% and 18% for predicting no change"}}, "density_g_per_cm3": {"mean": 1.831, "standard_error": 0.0, "cells": 6}, "youngs_modulus_gpa": {"mean": 98.768, "standard_error": 6.194, "cells": 6}, "mean_coordination": {"mean": 3.444, "standard_error": 0.018, "cells": 6}, "mean_bond_length_angstrom": {"mean": 1.598, "standard_error": 0.008, "cells": 6}, "formation_energy_ev_per_atom": {"mean": 0.154, "standard_error": 0.007, "cells": 6}, "pressure_gpa": {"mean": 2.899, "standard_error": 0.407, "cells": 6}, "reuss_lower_bound_on_youngs_modulus_gpa": 79.152, "neighbours": {"C": {"C": {"number": 2.328, "median_distance_angstrom": 1.455}, "H": {"number": 0.737, "median_distance_angstrom": 1.092}, "Si": {"number": 0.315, "median_distance_angstrom": 1.902}}, "H": {"C": {"number": 0.976, "median_distance_angstrom": 1.092}, "Si": {"number": 0.024, "median_distance_angstrom": 1.479}}, "Si": {"C": {"number": 2.373, "median_distance_angstrom": 1.902}, "H": {"number": 0.136, "median_distance_angstrom": 1.479}, "Si": {"number": 1.424, "median_distance_angstrom": 2.354}}}, "notes_on_the_results": {"remarks": ["Cell 1 gave no response to a field. Its ε∞ was very uneven or far too large, as a level in the gap can make it, and is left out.", "Cell 2 gave no response to a field. Its gap in r²SCAN is under 0.25 eV, which is too narrow for a finite field.", "Cell 3 gave no response to a field. Its gap in r²SCAN is under 0.25 eV, which is too narrow for a finite field.", "Cell 4 gave no response to a field. Its gap in r²SCAN is under 0.25 eV, which is too narrow for a finite field.", "HSE06's highest filled and lowest empty levels at Γ, which may be a defect's, lie 0.47, 0.32, 0.43, 0.27 eV apart in the cells. It puts the six levels on each side of the gap 0.51 eV further apart, on average, than r²SCAN does."]}, "run_times": ["melt and quenches on learned NEPs in LAMMPS, and an anneal on PET-MAD-S 1.6, 6 runs (139 to 141 atoms): 4,783 to 10,554 s each on 4 vCPUs (AMD EPYC, Intel Xeon).", "r²SCAN+rVV10 relaxation in VASP, 6 runs (139 to 141 atoms): 584 to 1,939 s each on 16 vCPUs (AMD EPYC, Intel Xeon).", "r²SCAN response to a field in VASP (140 atoms): 2,443 s on 16 vCPUs (AMD EPYC).", "r²SCAN+rVV10 force constants in VASP (140 atoms): 961 s on 16 vCPUs (AMD EPYC).", "r²SCAN+rVV10 elastic constants in VASP, 6 runs (139 to 141 atoms): 720 to 1,662 s each on 16 vCPUs (AMD EPYC, Intel Xeon).", "HSE06 levels in VASP, 4 runs (139 to 140 atoms): 95 to 707 s each on 16 vCPUs (AMD EPYC, Intel Xeon).", "r²SCAN optical spectrum in VASP, 4 runs (139 to 140 atoms): 504 to 3,592 s each on 16 vCPUs (AMD EPYC).", "r²SCAN response to a field in VASP, with no result, 3 runs: 52 to 112 s each on 16 vCPUs (AMD EPYC)."]}